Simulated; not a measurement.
{"formula": "PdTe4", "space_group": "Pmna", "property": "orbital make-up of the electronic states", "method": {"name": "r²SCAN+rVV10, with Löwdin's projections of the states", "program": "our DFT code", "known_error": "In our tests on 61 crystals, our DFT code and VASP agreed within 0.05 eV on a centre and 1 point on a share nine times in ten, but another choice of orbitals often changes a share by 10 to 60% of itself, and typically moves a centre by 0.1 eV, or by 0.3 for an early metal's d and 0.7 for a metal's p."}, "notes": ["Our DFT code projects the states on free atoms' orbitals, made orthogonal by Löwdin's method, and our own script averages over energy, so counts and shares are approximate.", "A shell's centre is the mean energy of the middle 80% of its filled states, over all its element's atoms, and its marks are the means around their 10% and 90% points. Its count includes its share of the bonds, so a formally empty shell has one too.", "Energies are from the Fermi level, and states are counted down to −12 eV, or −17 for Te 5s and Te 5p. A shell may have gaps between its marks, so its centre is a mean and needn't be a level. Weight in a distant band can pull a mark far out, and the centre too.", "Densities of states are of both spins, and are converged to about 5%, except beside narrow peaks and in dips. Those at the Fermi level are averaged over about 0.1 eV, so beside a steep edge they take in its tail.", "The rest of the states lies in shells that aren't named, such as most elements' outer s, or in no orbital, as between the atoms. Most metals' empty p shells aren't projected on, so their neighbours' counts and shares take in part of that weight.", "These states are calculated without spin–orbit coupling, which would split Te 5p."], "structure": {"cell": {"a": 7.358, "b": 7.009, "c": 5.452}, "sites": [["Pd", "2a", 0, 0, 0], ["Te", "4g", 0.25, 0.205, 0.25], ["Te", "4h", 0, 0.2923, 0.6781]], "relaxed_in": "r²SCAN+rVV10", "starting_structure": "a calculated one from the Alexandria database"}, "values": {"filled_shells": {"Pd 4d": {"electrons_per_atom": 9.1, "centre_eV": -4.04, "lower_mark_eV": -5.5, "upper_mark_eV": -2.5}, "Te 5s": {"electrons_per_atom": 1.9, "centre_eV": -11.43, "lower_mark_eV": -13.1, "upper_mark_eV": -6.7}, "Te 5p": {"electrons_per_atom": 4.1, "centre_eV": -3.13, "lower_mark_eV": -6.1, "upper_mark_eV": -0.7}}, "states_at_the_fermi_level_per_eV_per_atom": 0.38, "mean_states_per_eV_per_atom_in_ranges_from_the_fermi_level": {"−1.5 to 0 eV": 0.59, "−0.3 to 0 eV": 0.38, "0 to 0.3 eV": 0.49, "0 to 1.5 eV": 0.55}, "shares_at_the_fermi_level_percent": {"Te 5p": 81, "Pd 4d": 12, "Te 5s": 4, "the rest": 3}, "states_at_the_fermi_level_per_eV_per_atom_of_its_element": {"Pd 4d": 0.23, "Te 5s": 0.019, "Te 5p": 0.38}}, "ground_state": {"method": "r²SCAN+rVV10", "program": "our DFT code", "energy_above_hull_meV_per_atom": 69, "magnetic_order": "none"}, "notes_on_the_results": {"notes": ["Within 1.5 eV of the Fermi level the density of states, per eV and atom and averaged over about 0.1 eV, is highest (0.70) at the lower end of that range. Within 1.5 eV of the Fermi level it is lowest (0.35) at −0.10 eV."]}, "run_times": {"this_property": ["Our DFT code, r²SCAN+rVV10 single point with density of states (10 atoms, 175 k-points, 1,080-point k-mesh for the density of states): 36 s on 16 vCPUs (AMD EPYC)."]}}